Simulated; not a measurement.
{"material": "amorphous ZrSiO₄", "defect": "N in place of O", "method": "These results are calculated by density functional theory, in the hybrid HSE06 unless a key names another functional. The film is modelled by 6 periodic cells, with no surface, which were chosen from 8 for a low energy, a wide gap and few dangling bonds. First the learned potential PET-MAD-S 1.6 quenched them from the melt at about 70 K/ps, with springs to keep hot anions from pairing. r²SCAN then aged each by keeping whichever of over 100 local disturbances lowered it, and r²SCAN+rVV10 relaxed it to zero stress. Plain r²SCAN then relaxed its atoms once more. Each site is a random O atom of a cell. The film only relaxes about the defect, and isn't melted or annealed with it, so an impurity that was there during growth may be bonded otherwise. Our plane-wave PAW DFT code relaxed each charge at fixed volume and spin, first in r²SCAN (500 eV) from distorted starts and from the neighbouring charges' structures, and then in HSE06 (450 eV) from the best of those, at Γ. Spin–orbit coupling and zero-point motion are left out. Charged cells have Kumagai and Oba's correction, and vertical levels that of Gake et al., both in our own code, with the film's dielectric constants from perturbation theory in r²SCAN, at Γ in one to three of its cells.", "known_error": "In our tests, mostly on vacancies, H and main-group guests in oxides and nitrides, a site's thermodynamic level in HSE06 moved by 0.05 eV in VASP at the same structures (root mean square), by 0.2 in a cell four times as large, and by 0.2 with 60% more starts, which moved a mean of six sites by 0.1. Most hardly moved, and a few by 1 eV or more. Those starts moved HSE06's vertical levels by 0.4 eV, and formation energies in both HSE06 and r²SCAN by 0.2, apart from two sites in Si₃N₄. Where we compared them, HSE06's gaps of such cells lay from about 1.5 eV under measured ones (SiO₂ and AlN) to about 1 over (Nb₂O₅), so whether a level near an edge is in a real film's gap isn't settled.", "check_against_measurements": "In HSE06, eleven vertical levels in amorphous oxides were 0.9 eV from measured absorption, photoemission and detrapping energies (root mean square), which misses our bar of 0.6, though an absorption also has the attraction that these leave out. The error in a change was 1.2 eV, against 2.1 for predicting none. HSE06's thermodynamic levels in two silicate glasses failed against redox potentials in melts: under 80% of pairs were in order, and changes were worse than predicting none. A melt compensates each charge and these cells don't, and the errors follow the defect's charge, by about 1 eV for each unit.", "definitions": "A level is the Fermi level at which two relaxed charges are equal in energy, whatever barrier lies between them. A vertical level keeps the atoms of its first charge, and has no attraction between electron and hole. Each method's edges are its own highest filled and lowest empty levels of the same cell with nothing added. They can be tail states, and they and the film's own traps can lie on the miscoordinated atoms that a fast quench leaves. U is the level at which a charge gains an electron less that at which it loses one. It is given only at sites where every carrier is on or beside the defect, so its mean needn't be the difference of the mean levels. A carrier counts as spread if under about half of it lies in a sphere of 15 atoms' volume. So small a cell can't hold a shallow, hydrogen-like state. A state with no unpaired electron is spin-restricted. Each method has its own state of each charge, which is the lowest that it found, except that one with a spread carrier has to be 0.7 eV lower to count, and one with a carrier trapped elsewhere 0.5 eV. Charges that weren't tried can be lower, as the film itself can trap further carriers. A bond is any contact within 0.45 Å of the covalent radii's sum that no third atom bridges at over 80°. Formation energies have the Fermi level at the method's own valence edge, and exchange atoms with N₂ molecules and O₂ molecules. They leave out what the glass itself gained, where undoing the defect shows a gain. An atom's spin or share is that in its Voronoi cell.", "charges_tried": ["+1", "0", "−1"], "site": "2 of 6", "place_angstrom": [8.69, 6.06, 6.06], "bonds_of_the_O_that_was_there_in_r2scan": "Si at 1.64, Zr at 2.17, Zr at 2.19 Å", "the_host_cells_atoms_by_number_of_bonds_in_r2scan": {"O": {"2": 32, "3": 39, "4": 1}, "Si": {"4": 18}, "Zr": {"5": 3, "6": 7, "7": 8}}, "structure_before_relaxing_made_from_the_r2scan_host": {"lattice_angstrom": [[11.028, 0.114, 0.381], [0.112, 11.26, 0.017], [0.367, 0.01, 11.612]], "positions_angstrom": {"O1": [5.9, 6.84, 2.68], "O2": [11.51, 11.15, 10.94], "O3": [-0.08, 6.08, 7.48], "O4": [7.45, 10.49, 5.19], "O5": [1.99, 9.55, 8.91], "O6": [4.42, 2.88, 4.65], "O7": [8.17, 1.47, 6.29], "O8": [6.18, 8.03, 11.2], "O9": [11.1, 9.07, 1.96], "O10": [3.85, 5.33, 5.72], "O11": [1.14, 10.84, 6.61], "O12": [5.14, 4.31, 2.47], "O13": [6.89, -0.25, 10.3], "O14": [5.23, 5.64, 10.82], "O15": [6.33, 10.91, 7.71], "O16": [4.76, 4.67, 8.41], "O17": [9.39, 10.22, 3.48], "O18": [1.28, 6.15, 5.4], "O19": [2.7, 10.31, 11.41], "O20": [9.18, 3.65, 7.45], "O21": [5.06, 1.32, 9.52], "O22": [7.92, 8.37, 1.56], "O23": [2.5, 5.04, 3.43], "O24": [4.96, 10.0, 1.11], "O25": [2.21, 4.19, 0.99], "O26": [0.69, 2.37, -0.25], "O27": [0.73, 9.95, 4.07], "O28": [0.64, 6.53, 1.48], "O29": [8.57, 1.56, 2.5], "O30": [10.12, 5.06, 4.32], "O31": [0.73, 7.97, 10.87], "O32": [3.21, 3.15, 10.12], "O33": [4.71, 0.4, 5.49], "O34": [3.58, 7.67, 10.35], "O35": [5.48, 9.4, 3.85], "O36": [2.67, 9.38, 2.21], "O37": [9.8, 10.63, 6.08], "O38": [6.49, 1.42, 3.72], "O39": [2.38, 7.22, 7.5], "O40": [5.49, 8.11, 7.44], "O41": [6.31, 1.74, 0.93], "O42": [1.35, 2.84, 3.07], "O43": [0.28, 8.41, 6.22], "O44": [6.96, 8.01, 5.37], "O45": [8.93, 7.3, 3.62], "O46": [3.3, 7.43, 4.28], "O47": [8.22, 8.9, 7.86], "O48": [6.65, 3.68, 10.05], "O49": [3.56, 2.24, 7.54], "O50": [9.72, -0.35, 8.96], "O51": [9.34, 9.4, 11.16], "O52": [7.37, 5.11, 3.98], "O53": [0.77, 3.35, 5.64], "O54": [2.47, 0.75, 9.19], "O55": [6.58, 3.38, 6.86], "O56": [9.16, 0.73, 11.39], "O57": [6.99, 6.0, 8.78], "O58": [2.14, 1.23, 4.93], "O59": [10.07, 3.92, 1.77], "O60": [9.07, 3.21, 11.47], "O61": [11.26, 11.65, 2.22], "O62": [9.76, 5.94, 11.79], "O63": [7.19, 10.71, 2.08], "O64": [4.05, 1.13, 2.92], "O65": [3.71, 9.79, 6.68], "O66": [3.67, 7.16, 1.07], "O67": [7.88, 1.68, 8.68], "O68": [7.44, 4.88, 1.45], "O69": [4.62, 10.0, 9.46], "O70": [3.1, 1.89, 0.81], "O71": [10.48, 1.61, 4.68], "Si72": [2.78, 5.98, 4.74], "Si73": [9.98, 10.76, 10.54], "Si74": [8.7, 5.94, 4.43], "Si75": [4.84, 7.13, 11.24], "Si76": [7.92, 2.66, 7.37], "Si77": [7.03, 1.06, 2.18], "Si78": [4.93, 1.39, 4.27], "Si79": [2.52, 2.94, 11.58], "Si80": [6.42, 5.31, 2.64], "Si81": [0.9, 2.18, 4.51], "Si82": [8.86, 4.54, 0.78], "Si83": [5.93, 5.01, 9.49], "Si84": [1.97, 10.68, 10.0], "Si85": [0.98, 7.07, 6.77], "Si86": [5.77, 11.04, 9.24], "Si87": [3.6, 1.94, 9.15], "Si88": [0.27, 9.91, 5.64], "Si89": [10.96, 10.26, 3.03], "Zr90": [4.66, 3.81, 6.65], "Zr91": [7.49, 2.06, 10.69], "Zr92": [2.79, 0.36, 6.58], "Zr93": [4.33, 8.17, 2.81], "Zr94": [1.81, 8.16, 0.52], "Zr95": [3.41, 11.06, 1.43], "Zr96": [10.44, 4.83, 6.52], "Zr97": [10.13, 1.74, 1.04], "Zr98": [8.72, 0.71, 4.54], "Zr99": [6.85, 9.54, 0.31], "Zr100": [3.47, 3.27, 2.59], "Zr101": [7.64, 8.94, 3.62], "Zr102": [0.59, 4.82, 2.38], "Zr103": [3.64, 8.48, 8.39], "Zr104": [9.83, 7.77, 0.8], "Zr105": [5.68, 9.64, 5.95], "Zr106": [8.45, 10.87, 7.6], "Zr107": [7.38, 7.28, 7.28], "N108": [8.69, 6.06, 6.06]}}, "gap_in_hse06_ev": 5.5, "gap_in_r2scan_ev": 4.24, "levels": [{"charges": "+1/0", "above_valence_edge_in_hse06_ev": 2.11, "below_conduction_edge_in_hse06_ev": 3.38, "above_valence_edge_in_r2scan_ev": 1.15}, {"charges": "0/−1", "above_valence_edge_in_hse06_ev": 2.13, "below_conduction_edge_in_hse06_ev": 3.37, "above_valence_edge_in_r2scan_ev": 1.34}], "vertical_levels": [{"from_charge": "0", "to_charge": "+1", "above_valence_edge_in_hse06_ev": -0.3, "below_conduction_edge_in_hse06_ev": 5.79, "notes_on_hse06": ["Here it lies within the valence band."]}, {"from_charge": "0", "to_charge": "−1", "above_valence_edge_in_hse06_ev": 3.5, "below_conduction_edge_in_hse06_ev": 2.0}, {"from_charge": "−1", "to_charge": "0", "above_valence_edge_in_hse06_ev": 0.83, "below_conduction_edge_in_hse06_ev": 4.66}], "u_by_charge_in_hse06_ev": {"0": 0.01}, "states_in_hse06": [{"charge": "+1", "unpaired_electrons": 0, "carriers": "on or beside the defect", "lowest_of_the_charges_tried_at_fermi_levels": "below 2.11 eV", "formation_energy_in_hse06_ev": 3.26, "formation_energy_in_r2scan_ev": 4.15, "correction_included_in_hse06_ev": 0.13, "bonds_of_the_added_N": "O at 1.49, Si at 1.73, Zr at 2.16, Zr at 2.58 Å", "new_bonds_between_anions": ["O44–N108 at 1.49 Å"], "other_minima": [{"uncorrected_energy_over_this_in_hse06_ev": 1.05, "unpaired_electrons": 2}], "unpaired_electrons_tried_in_either_method": [0, 2], "starts": {"HSE06": 2, "r²SCAN": 11}, "largest_force_ev_per_angstrom": 0.036, "relaxed_positions_of_atoms_that_moved_over_0.15_angstrom": {"O1": [5.81, 6.69, 2.54], "O12": [5.11, 4.15, 2.35], "O20": [9.0, 3.85, 7.23], "O24": [5.0, 9.93, 1.3], "O35": [5.75, 9.0, 4.04], "O40": [5.62, 8.12, 7.18], "O44": [8.05, 7.88, 5.49], "O45": [8.97, 7.12, 3.22], "O47": [8.21, 9.0, 8.09], "O52": [7.37, 4.97, 3.76], "O68": [7.37, 4.81, 1.24], "O69": [4.75, 9.9, 9.41], "Si74": [8.66, 5.86, 4.18], "Si80": [6.37, 5.18, 2.46], "Zr101": [7.83, 8.91, 3.58], "Zr105": [5.68, 9.79, 5.96], "Zr107": [7.46, 7.35, 7.5], "N108": [8.45, 6.47, 5.78]}}, {"charge": "0", "unpaired_electrons": 1, "carriers": "on or beside the defect", "lowest_of_the_charges_tried_at_fermi_levels": "above 2.11 eV and below 2.13 eV", "formation_energy_in_hse06_ev": 5.37, "formation_energy_in_r2scan_ev": 5.3, "bonds_of_the_added_N": "Si at 1.73, Zr at 2.21, Zr at 2.23 Å", "atoms_with_most_spin": [{"atom": "N108", "spin": 0.86}], "unpaired_electrons_tried_in_either_method": [1], "starts": {"HSE06": 1, "r²SCAN": 11}, "largest_force_ev_per_angstrom": 0.041}, {"charge": "−1", "unpaired_electrons": 0, "lowest_of_the_charges_tried_at_fermi_levels": "above 2.13 eV", "formation_energy_in_hse06_ev": 7.5, "formation_energy_in_r2scan_ev": 6.63, "correction_included_in_hse06_ev": 0.16, "bonds_of_the_added_N": "Si at 1.67, Zr at 2.07, Zr at 2.08 Å", "unpaired_electrons_tried_in_either_method": [0], "starts": {"HSE06": 1, "r²SCAN": 7}, "largest_force_ev_per_angstrom": 0.036}]}